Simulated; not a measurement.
{"series": "Ions by the loss of NH2 from SiCl(NH2)ₙ, in the gas", "what_changes": "the number of NH2 ligands, n", "about": "These values are gathered from the members' own records, and the series may have further members that aren't given here. A pair of members is compared in the methods that have both. The methods disagree on it if two put it in opposite orders, each by more than any stated margin, and it's otherwise too close to tell if one is within that margin. Signs are counted likewise. A percentage is null where the mean size is within the margin. Agreement between methods doesn't show that they're right.", "quantities": [{"quantity": "the threshold at 0 K of dissociative attachment, with the electron on what is lost, in eV", "methods_and_checks": ["A threshold is the least energy that an electron has to bring for the parts at rest, with no barrier or resonance calculated, and a negative one means that the step gives out energy. Single points in PySCF, in a triple-zeta basis with diffuse functions (quadruple zeta for CCSD(T)), on ωB97X-D3(BJ) structures, with a shared spin–orbit shift and, unless the value is vertical, zero-point energy. A member may never have been made. Each ion has the lowest form that any start reached. Other isomers weren't searched for, and may lie lower. Thresholds of attachment aren't checked against measurements."], "members": [{"member": "e⁻ + SiCl(NH2) → SiCl + NH2⁻", "ωB97M-V": 3.9, "PBE0-D3(BJ)": 3.84, "r²SCAN-D4": 3.78, "B2GP-PLYP-D3(BJ)": 3.81, "CCSD(T)": 3.77}, {"member": "e⁻ + SiCl(NH2)2 → SiCl(NH2) + NH2⁻", "ωB97M-V": 1.69, "PBE0-D3(BJ)": 2.05, "r²SCAN-D4": 2.09, "B2GP-PLYP-D3(BJ)": 1.87, "CCSD(T)": 1.75}, {"member": "e⁻ + SiCl(NH2)3 → SiCl(NH2)2 + NH2⁻", "ωB97M-V": 4.17, "PBE0-D3(BJ)": 4.02, "r²SCAN-D4": 3.91, "B2GP-PLYP-D3(BJ)": 4.06, "CCSD(T)": 4.07}], "agreement": {"margin": 0.05, "all methods": {"on_each_member's_sign": {"agree": 3, "disagree": 0}, "on_each_pair's_order": {"agree": 3, "disagree": 0}}, "PBE0-D3(BJ) against ωB97M-V": {"on_each_member's_sign": {"agree": 3, "disagree": 0}, "on_each_pair's_order": {"agree": 3, "disagree": 0}, "mean_difference": 0.05, "mean_absolute_difference_as_percent_of_the_mean_size": 5.8, "mean_absolute_difference_in_changes_between_members_as_percent_of_their_mean_size": 20.6}, "r²SCAN-D4 against ωB97M-V": {"on_each_member's_sign": {"agree": 3, "disagree": 0}, "on_each_pair's_order": {"agree": 3, "disagree": 0}, "mean_difference": 0.00667, "mean_absolute_difference_as_percent_of_the_mean_size": 8.0, "mean_absolute_difference_in_changes_between_members_as_percent_of_their_mean_size": 26.6}, "B2GP-PLYP-D3(BJ) against ωB97M-V": {"on_each_member's_sign": {"agree": 3, "disagree": 0}, "on_each_pair's_order": {"agree": 3, "disagree": 0}, "mean_difference": -0.00667, "mean_absolute_difference_as_percent_of_the_mean_size": 3.9, "mean_absolute_difference_in_changes_between_members_as_percent_of_their_mean_size": 11.7}, "CCSD(T) against ωB97M-V": {"on_each_member's_sign": {"agree": 3, "disagree": 0}, "on_each_pair's_order": {"agree": 3, "disagree": 0}, "mean_difference": -0.0567, "mean_absolute_difference_as_percent_of_the_mean_size": 3.0, "mean_absolute_difference_in_changes_between_members_as_percent_of_their_mean_size": 7.7}}}, {"quantity": "the threshold at 0 K of dissociative ionisation, in eV", "methods_and_checks": ["A threshold is the least energy that an electron has to bring for the parts at rest, with no barrier or resonance calculated, and a negative one means that the step gives out energy. Single points in PySCF, in a triple-zeta basis with diffuse functions (quadruple zeta for CCSD(T)), on ωB97X-D3(BJ) structures, with a shared spin–orbit shift and, unless the value is vertical, zero-point energy. A member may never have been made. Each ion has the lowest form that any start reached. Other isomers weren't searched for, and may lie lower. The check that follows covers only the members that are marked as within it. On 16 measured thresholds of dissociative ionisation (of halomethanes, three hydrides and three carbonyls), ωB97M-V is off by a mean of 0.25 eV (2.1%), which passes the limit of 3% that was set beforehand, as do its trends."], "members": [{"member": "e⁻ + SiCl(NH2) → SiCl⁺ + NH2 + 2 e⁻", "ωB97M-V": 11.69, "PBE0-D3(BJ)": 11.82, "r²SCAN-D4": 11.8, "B2GP-PLYP-D3(BJ)": 11.73, "CCSD(T)": 11.79}, {"member": "e⁻ + SiCl(NH2)2 → SiCl(NH2)⁺ + NH2 + 2 e⁻", "ωB97M-V": 11.38, "PBE0-D3(BJ)": 11.42, "r²SCAN-D4": 11.33, "B2GP-PLYP-D3(BJ)": 11.39, "CCSD(T)": 11.48}, {"member": "e⁻ + SiCl(NH2)3 → SiCl(NH2)2⁺ + NH2 + 2 e⁻", "ωB97M-V": 10.89, "PBE0-D3(BJ)": 10.82, "r²SCAN-D4": 10.74, "B2GP-PLYP-D3(BJ)": 10.84, "CCSD(T)": 10.96}], "agreement": {"margin": 0.05, "all methods": {"on_each_member's_sign": {"agree": 3, "disagree": 0}, "on_each_pair's_order": {"agree": 3, "disagree": 0}}, "PBE0-D3(BJ) against ωB97M-V": {"on_each_member's_sign": {"agree": 3, "disagree": 0}, "on_each_pair's_order": {"agree": 3, "disagree": 0}, "mean_difference": 0.0333, "mean_absolute_difference_as_percent_of_the_mean_size": 0.7, "mean_absolute_difference_in_changes_between_members_as_percent_of_their_mean_size": 25.0}, "r²SCAN-D4 against ωB97M-V": {"on_each_member's_sign": {"agree": 3, "disagree": 0}, "on_each_pair's_order": {"agree": 3, "disagree": 0}, "mean_difference": -0.03, "mean_absolute_difference_as_percent_of_the_mean_size": 0.9, "mean_absolute_difference_in_changes_between_members_as_percent_of_their_mean_size": 32.5}, "B2GP-PLYP-D3(BJ) against ωB97M-V": {"on_each_member's_sign": {"agree": 3, "disagree": 0}, "on_each_pair's_order": {"agree": 3, "disagree": 0}, "mean_difference": 0.0, "mean_absolute_difference_as_percent_of_the_mean_size": 0.3, "mean_absolute_difference_in_changes_between_members_as_percent_of_their_mean_size": 11.3}, "CCSD(T) against ωB97M-V": {"on_each_member's_sign": {"agree": 3, "disagree": 0}, "on_each_pair's_order": {"agree": 3, "disagree": 0}, "mean_difference": 0.09, "mean_absolute_difference_as_percent_of_the_mean_size": 0.8, "mean_absolute_difference_in_changes_between_members_as_percent_of_their_mean_size": 3.7}}}, {"quantity": "the threshold at 0 K of dissociative attachment, with the electron on what remains, in eV", "methods_and_checks": ["A threshold is the least energy that an electron has to bring for the parts at rest, with no barrier or resonance calculated, and a negative one means that the step gives out energy. Single points in PySCF, in a triple-zeta basis with diffuse functions (quadruple zeta for CCSD(T)), on ωB97X-D3(BJ) structures, with a shared spin–orbit shift and, unless the value is vertical, zero-point energy. A member may never have been made. Each ion has the lowest form that any start reached. Other isomers weren't searched for, and may lie lower. Thresholds of attachment aren't checked against measurements."], "members": [{"member": "e⁻ + SiCl(NH2) → SiCl⁻ + NH2", "ωB97M-V": 3.46, "PBE0-D3(BJ)": 3.07, "r²SCAN-D4": 2.95, "B2GP-PLYP-D3(BJ)": 3.29, "CCSD(T)": 3.26}, {"member": "e⁻ + SiCl(NH2)2 → SiCl(NH2)⁻ + NH2", "ωB97M-V": 2.29, "PBE0-D3(BJ)": 2.3, "r²SCAN-D4": 2.3, "B2GP-PLYP-D3(BJ)": 2.37, "CCSD(T)": 2.31}, {"member": "e⁻ + SiCl(NH2)3 → SiCl(NH2)2⁻ + NH2", "ωB97M-V": 3.17, "PBE0-D3(BJ)": 3.14, "r²SCAN-D4": 3.11, "B2GP-PLYP-D3(BJ)": 3.23, "CCSD(T)": 3.2}], "agreement": {"margin": 0.05, "all methods": {"on_each_member's_sign": {"agree": 3, "disagree": 0}, "on_each_pair's_order": {"agree": 2, "disagree": 1}}, "PBE0-D3(BJ) against ωB97M-V": {"on_each_member's_sign": {"agree": 3, "disagree": 0}, "on_each_pair's_order": {"agree": 2, "disagree": 1}, "mean_difference": -0.137, "mean_absolute_difference_as_percent_of_the_mean_size": 4.8, "mean_absolute_difference_in_changes_between_members_as_percent_of_their_mean_size": 34.2}, "r²SCAN-D4 against ωB97M-V": {"on_each_member's_sign": {"agree": 3, "disagree": 0}, "on_each_pair's_order": {"agree": 2, "disagree": 1}, "mean_difference": -0.187, "mean_absolute_difference_as_percent_of_the_mean_size": 6.5, "mean_absolute_difference_in_changes_between_members_as_percent_of_their_mean_size": 44.4}, "B2GP-PLYP-D3(BJ) against ωB97M-V": {"on_each_member's_sign": {"agree": 3, "disagree": 0}, "on_each_pair's_order": {"agree": 3, "disagree": 0}, "mean_difference": -0.01, "mean_absolute_difference_as_percent_of_the_mean_size": 3.5, "mean_absolute_difference_in_changes_between_members_as_percent_of_their_mean_size": 21.4}, "CCSD(T) against ωB97M-V": {"on_each_member's_sign": {"agree": 3, "disagree": 0}, "on_each_pair's_order": {"agree": 3, "disagree": 0}, "mean_difference": -0.05, "mean_absolute_difference_as_percent_of_the_mean_size": 2.8, "mean_absolute_difference_in_changes_between_members_as_percent_of_their_mean_size": 19.7}}}]}